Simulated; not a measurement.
{"formula": "ZrCoCuIn", "space_group": "F-43m", "property": "orbital make-up of the electronic states", "method": {"name": "r²SCAN, with Löwdin's projections of the states", "program": "our DFT code", "known_error": "In our tests on 61 crystals, our DFT code and VASP agreed within 0.05 eV on a centre and 1 point on a share nine times in ten, but another choice of orbitals often changes a share by 10 to 60% of itself, and typically moves a centre by 0.1 eV, or by 0.3 for an early metal's d and 0.7 for a metal's p."}, "notes": ["Our DFT code projects the states on free atoms' orbitals, made orthogonal by Löwdin's method, and our own script averages over energy, so counts and shares are approximate.", "A shell's centre is the mean energy of the middle 80% of its filled states, over all its element's atoms, and its marks are the means around their 10% and 90% points. Its count includes its share of the bonds, so a formally empty shell has one too.", "Energies are from the Fermi level, and states are counted down to −12 eV, or −17 for Zr 4d, In 5s and In 5p. A shell may have gaps between its marks, so its centre is a mean and needn't be a level. Weight in a distant band can pull a mark far out, and the centre too.", "Densities of states are of both spins, and are converged to about 5%, except beside narrow peaks and in dips. Those at the Fermi level are averaged over about 0.1 eV, so beside a steep edge they take in its tail.", "The rest of the states lies in shells that aren't named, such as most elements' outer s, or in no orbital, as between the atoms. Most metals' empty p shells aren't projected on, so their neighbours' counts and shares take in part of that weight.", "These states are calculated without spin–orbit coupling, which would split In 5p.", "The remaining notes are on the crystal's structure and ground state.", "r²SCAN puts the magnetic metals Cr, Fe and Co too low in energy beside many of their compounds, so one that has been made can seem unstable, most of all where that element is among its competing phases.", "r²SCAN can give a metal moments that are too large, or that the real one lacks, and can choose the wrong order."], "caution": "The crystal's structure or ground state is in some doubt; see the notes after the results.", "values": {"filled_shells": {"Zr 4d": {"electrons_per_atom": 3.3, "centre_eV": -2.48, "lower_mark_eV": -5.4, "upper_mark_eV": -0.6}, "Co 3d": {"electrons_per_atom": 7.8, "centre_eV": -2.39, "lower_mark_eV": -3.9, "upper_mark_eV": -1.2}, "Cu 3d": {"electrons_per_atom": 9.7, "centre_eV": -3.62, "lower_mark_eV": -4.3, "upper_mark_eV": -2.6}, "In 5s": {"electrons_per_atom": 1.2, "centre_eV": -6.87, "lower_mark_eV": -8.4, "upper_mark_eV": -3.1}, "In 5p": {"electrons_per_atom": 2.8, "centre_eV": -3.25, "lower_mark_eV": -5.7, "upper_mark_eV": -1.0}}, "states_at_the_fermi_level_per_eV_per_atom": 0.38, "mean_states_per_eV_per_atom_in_ranges_from_the_fermi_level": {"−1.5 to 0 eV": 0.58, "−0.3 to 0 eV": 0.4, "0 to 0.3 eV": 0.52, "0 to 1.5 eV": 0.44}, "shares_at_the_fermi_level_percent": {"Zr 4d": 42, "Co 3d": 29, "Cu 3d": 9, "In 5p": 9, "In 5s": 1, "the rest": 9}, "states_at_the_fermi_level_per_eV_per_atom_of_its_element": {"Zr 4d": 0.64, "Co 3d": 0.44, "Cu 3d": 0.14, "In 5s": 0.009, "In 5p": 0.14}}, "structure": {"cell": {"a": 6.364}, "sites": [["Zr", "4a", 0, 0, 0], ["Co", "4c", 0.25, 0.25, 0.25], ["Cu", "4d", 0.75, 0.75, 0.75], ["In", "4b", 0.5, 0.5, 0.5]], "relaxed_in": "r²SCAN", "starting_structure": "a calculated one from the Open Quantum Materials Database"}, "ground_state": {"method": "r²SCAN", "program": "our DFT code", "energy_above_hull_meV_per_atom": 35, "magnetic_order": "antiferromagnetic"}, "notes_on_the_results": {"notes": ["Within 1.5 eV of the Fermi level the density of states, per eV and atom and averaged over about 0.1 eV, is highest (1.51) at the lower end of that range. Within 1.5 eV of the Fermi level it is lowest (0.25) at +0.60 eV.", "The remaining notes are on the crystal's structure and ground state.", "In its magnetic order, a distortion strains the crystal by up to 0.2% and shifts atoms by up to 0.01 Å, which is averaged out in the structure that is given."]}, "run_times": {"this_property": ["Our DFT code, r²SCAN single point with density of states (8 atoms, 9×9×9 k-mesh, 17×17×17 k-mesh for the density of states, spin-polarised): 63 s on 16 vCPUs (AMD EPYC)."]}}